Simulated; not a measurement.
{"formula": "Zn2Sn2As3P", "space_group": "C2", "property": "point defect", "of": {"defect": "P vacancy"}, "method": {"name": "r²SCAN+rVV10 supercell at one k-point, searched from several starting structures in PBEsol, corrected for its size, and set against HSE06's band edges", "program": "VASP 6.6.1, with our DFT code for the band edges and the permittivity, and pydefect 0.10.1 for the correction", "known_error": "Seven anion vacancies' levels were 0.6 eV from measured ones on average; formation energies were 0.5 eV off for Schottky and Frenkel pairs, nearly all in halides, and a like calculation of neutral oxygen vacancies was 0.8 eV off."}, "notes": ["Charges from +3 to −3 were calculated, in a supercell of 48 atoms whose images lie 10.8 Å apart. There, at one mean-value k-point, away from Γ, VASP relaxed 18 defect structures with PBEsol, and then, with r²SCAN+rVV10, the best at each charge that the defect held. A relaxation stops, often at its first step in the second functional, once it is predicted to gain under 4 meV more in the first or 8 meV in the second, and that gain is counted. One that runs out of steps may have up to 50 meV left. The size correction (after Kumagai and Oba) uses a static permittivity of 14.5 to 15.1 by axis."], "caution": "Some of these results are doubtful; see the notes after them.", "structure": {"cell": {"a": 12.968, "b": 5.792, "c": 5.775, "beta": 116.44}, "sites": [["Zn", "4c", 0.1206, 0, 0.8604], ["Sn", "4c", 0.1244, 0.4877, 0.3776], ["As", "2a", 0, 0.7662, 0], ["As", "4c", 0.2499, 0.7416, 0.7769], ["P", "2b", 0, 0.2252, 0.5]], "relaxed_in": "r²SCAN+rVV10", "starting_structure": "a calculated one from the Open Quantum Materials Database"}, "values": {"host_band_gap_eV": 0.97, "stable_charges": [0, -1], "further_charges_may_be_stable": true, "transition_levels": [{"charges": "0/-1", "above_valence_band_eV": 0.57, "below_conduction_band_eV": 0.4}], "formation_energy_with_fermi_level_at_valence_band_top_eV": {"+1": 1.48, "0": 1.38, "-1": 1.94, "-2": 3.52, "-3": 4.83}, "formation_energy_with_fermi_level_in_mid_gap_eV": 1.38, "growth_for_these_energies": {"favours_the_defect": "most", "chemical_potentials_from_elements_at_0_K_eV": {"P": -0.48}, "in_equilibrium_with": ["elemental Sn", "solid ZnSnAs₂ from the Materials Project", "solid Zn₃P₂ from the Materials Project"]}, "opposite_growth": {"chemical_potentials_from_elements_at_0_K_eV": {"P": -0.09}, "in_equilibrium_with": ["solid ZnSnAs₂ from the Materials Project", "solid SnAs from the Materials Project", "solid ZnP₂ from the Materials Project"], "adds_to_formation_energy_eV": 0.39}, "unpaired_electrons": {"0": 1, "-1": 0}, "capture_of_a_carrier": {"charge_before": -1, "captures": "hole", "zero_phonon_line_eV": 0.57, "relaxation_energy_eV": 0.13, "mean_phonon_energy_meV": 14, "huang_rhys_factor": 9.4, "classical_barrier_to_nonradiative_capture_eV": 0.35, "emission_peak_if_radiative_eV": 0.43, "emission_width_at_300_K_eV": 0.2}}, "ground_state": {"method": "r²SCAN+rVV10", "program": "our DFT code", "energy_above_hull_meV_per_atom": 2, "magnetic_order": "none"}, "notes_on_the_results": {"notes": ["Aligned by the mean electrostatic potential, HSE06's valence-band top lies 0.19 eV below r²SCAN+rVV10's, and its conduction-band bottom 0.21 eV above r²SCAN+rVV10's, whose gap is 0.57 eV with the supercell's settings. These values leave out spin–orbit coupling, which narrows the ground state's gap by 0.07 eV. Unless it is said below, a deep level stays put while those edges move, so its depth changes by that edge's shift.", "No positive state was found to be stable in the gap (though the crossing (+1/0) lies only 0.11 eV inside the valence band).", "At a charge of 0, with one unpaired electron and 60% of the atoms' spin on two Sn and two As, its 2 nearest Zn (at first 2.36 Å away) move about 0.35 Å outwards, and its 2 nearest Sn (at first 2.54 Å away) move about 0.4 Å inwards. At a charge of −1, its 2 nearest Zn (at first 2.36 Å away) move about 0.25 Å outwards, and its 2 nearest Sn (at first 2.54 Å away) move about 0.45 Å inwards.", "These energies put the crystal 2 meV per atom above its competing phases of other formulas, which is within the functional's error, so it is taken as level with them, which narrows the chemical potentials' range or fixes them.", "At a charge of −1 the defect can capture a hole from the valence-band top, which frees 0.57 eV. The atoms then move, by 3.9 amu^½ Å in mass-weighted distance, and give 0.13 eV to phonons, so the emission peaks at 0.43 eV. By the forces that set off that motion, the phonons' mean energy is 14 meV, and so the Huang–Rhys factor is 9.4. That makes the band 0.10 eV wide at half its height in the cold, and 0.20 eV at 300 K. The two states' parabolas cross 0.35 eV up, which is the classical barrier to capture without light. Any error in HSE06's gap passes into these energies. Stiff modes rule the phonons' mean energy, so the Huang–Rhys factor is a lower bound. In our tests in GaN, this method's emission peaks were 0.15 to 0.9 eV too low.", "The charge +1 would be stable if its energy weren't taken to move with the valence-band top from r²SCAN to HSE06. In our runs HSE06 gave about two thirds of such defects a positive charge, so any level near that band may be wrong, and +1 may be stable.", "At a charge of +1, where it isn't stable, the last carriers may be the band's own, which only so small a cell holds near the defect.", "The remaining notes are on the crystal's structure and ground state.", "At its size, the gap in r²SCAN+rVV10 is typically 20 to 40% too narrow, by our tests, and can be under half the real one."]}, "run_times": {"this_property": ["Our DFT code, r²SCAN single point, 2 runs (8 atoms): 11 s (48 k-points) and 22 s (200 k-points) on 4 vCPUs (AMD EPYC).", "Our DFT code, r²SCAN single point with band energies (8 atoms, 135 k-points, bands at 172 k-points): 15 s on 16 vCPUs (AMD EPYC).", "Our DFT code, r²SCAN single point with band energies, 2 runs (8 atoms): 12 s (5×5×5 k-mesh, bands at 4 k-points) and 19 s (135 k-points, bands at 5 k-points) on 4 vCPUs (AMD EPYC).", "Our DFT code, HSE06 single point with band energies (8 atoms, 75 k-points, bands at 3 k-points): 1.9 min on 16 vCPUs (AMD EPYC).", "Our DFT code, r²SCAN DFPT Γ-point phonons, permittivity and Born charges with their ground state (8 atoms, 200 k-points, further k-points of its own for the field's response): 3.7 min on 16 vCPUs (AMD EPYC).", "pydefect, finite-size charge corrections, 20 runs: 2 to 3 s each on 4 vCPUs (AMD EPYC), summing to 46 s.", "Its runs, timed or not, include those on the perfect crystal, and any on an element, but not those behind its hull of competing phases."]}}